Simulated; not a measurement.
{"formula": "OsTe2", "space_group": "Pa-3", "property": "electric field gradients and quadrupole couplings", "method": {"name": "r²SCAN", "program": "dft", "known_error": "These runs use's own PAW data, which differ from the ground state's."}, "notes": ["The gradients are for atoms at rest. Vzz is the tensor's principal value of largest size. A coupling is the size of eQVzz/h, for the isotope's tabulated quadrupole moment Q (Stone, IAEA, INDC(NDS)-0833, 2021).", "Spin–orbit coupling is left out, which can move the gradients at and beside Os and Te. In our tests it moved some heavy elements' by next to nothing, and Bi's in Bi₂Se₃ by over half.", "We haven't compared a gradient at Os with measurement, so the known error doesn't cover it.", "The remaining notes are on the crystal's structure and ground state.", "A real form can lie above another if it is made at high pressure or temperature. DFT can also misrank two forms, as r²SCAN puts rutile above anatase, and hcp Co above bcc."], "caution": "Some of these results are doubtful; see the notes after them.", "structure": {"cell": {"a": 6.441}, "sites": [["Os", "4a", 0, 0, 0], ["Te", "8c", 0.3729, 0.3729, 0.3729]], "relaxed_in": "r²SCAN", "starting_structure": "a measured one from the Crystallography Open Database"}, "values": {"sites": {"Os": {"Vzz_1e21_V_per_m2": -11.0, "asymmetry": 0.0, "Vzz_axis": "along ⟨111⟩", "isotope": "189Os", "quadrupole_coupling_size_MHz": 229, "highest_NQR_line_MHz": 115}, "Te": {"Vzz_1e21_V_per_m2": 30.4, "asymmetry": 0.0}}}, "ground_state": {"method": "r²SCAN", "program": "dft", "energy_above_hull_meV_per_atom": 15, "magnetic_order": "none"}, "notes_on_the_results": {"notes": ["Among the atoms of Os, Vzz lies along 4 different directions.", "By Löwdin's projections in the DFT code, Os's d orbitals hold 7.39 electrons, and dxy + dx²−y² − (dxz + dyz)/2 − dz² is −0.23, with z along the axis of Vzz. These counts move charge from anions to cations, so they compare only between sites with like neighbours, and to about 0.03 electron. A positive imbalance makes Vzz more positive, but uneven p orbitals, which aren't counted, often outweigh it.", "At Te, a coarser mesh of k-points may change the gradient by up to a quarter, or by 0.04 × 10²¹ V/m² where it is small.", "The remaining notes are on the crystal's structure and ground state.", "The crystal lies 15 meV per atom above another structure of this formula, one built by analogy with a form of RuTe₂, in space group Pnnm.", "The ground state's bands, in r²SCAN, touch or overlap only slightly, and that functional can close a real gap."]}, "run_times": {"this_property": ["r²SCAN single point with electric field gradients (12 atoms, 686 k-points): 53 s on 4 vCPUs (Intel Xeon).", "r²SCAN single point with electric field gradients on a coarser k-mesh as a check (12 atoms, 432 k-points): 60 s on 4 vCPUs (Intel Xeon).", "r²SCAN single point (12 atoms, 432 k-points): 21 s on 4 vCPUs (AMD EPYC).", "Together these used 8.9 vCPU-minutes."]}}